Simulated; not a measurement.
{"formula": "Cr2XeF10", "space_group": "P-1", "property": "effective masses", "method": {"name": "r²SCAN+U+rVV10 without spin–orbit coupling or phonons, as the bare bands' conductivity masses, averaged over each edge's carriers at 300 K", "program": "The DFT code and BoltzTraP2 26.3.1"}, "notes": ["A carrier's mass is the harmonic mean over directions.", "The distance to the next band is the least at one k-point, among the states within 0.1 eV of the edge.", "A density-of-states mass is that of one band with both spins which would hold as many carriers.", "The moments are held in their order, which a real crystal may have lost at 300 K. Another order, even of nearly the same energy, can halve or double a heavy mass.", "Values are capped at 50 mₑ. A heavier mass is only rough, and the interpolation's noise can make it far too light.", "These masses can depend strongly on the U, and with the same U two codes differed by a quarter in one of our tests. Real carriers in such a crystal may hop as small polarons, which are left out.", "Coordinates of k are in the reciprocal axes of the conventional cell.", "The remaining notes are on the crystal's structure and ground state.", "In our tests on five chlorides and bromides, the gap in r²SCAN with a U was up to 1.5 eV too narrow. We have tested no fluoride, whose gap may be several eV too narrow.", "r²SCAN+U+rVV10 can choose the wrong magnetic order, or give one to a crystal that really has none."], "caution": "Some of these results are doubtful; see the notes after them.", "structure": {"cell": {"a": 8.357, "b": 9.118, "c": 10.274, "alpha": 77.2, "beta": 81.1, "gamma": 87.84}, "sites": [["Cr", "2i", 0.0856, 0.3406, 0.2085], ["Cr", "2i", 0.1039, 0.7443, 0.0608], ["Cr", "2i", 0.2143, 0.2522, 0.5241], ["Cr", "2i", 0.2899, 0.0802, 0.8749], ["Xe", "2i", 0.2999, 0.8784, 0.4301], ["Xe", "2i", 0.4223, 0.4843, 0.7745], ["F", "2i", 0.0554, 0.6496, 0.926], ["F", "2i", 0.0611, 0.5635, 0.1845], ["F", "2i", 0.0674, 0.1275, 0.5109], ["F", "2i", 0.0895, 0.654, 0.6744], ["F", "2i", 0.0946, 0.3886, 0.5781], ["F", "2i", 0.1066, 0.1494, 0.2291], ["F", "2i", 0.1036, 0.8394, 0.1871], ["F", "2i", 0.1306, 0.2233, 0.9204], ["F", "2i", 0.1291, 0.9287, 0.9263], ["F", "2i", 0.2213, 0.3493, 0.3395], ["F", "2i", 0.2154, 0.1389, 0.7056], ["F", "2i", 0.2541, 0.3927, 0.0827], ["F", "2i", 0.262, 0.6787, 0.4023], ["F", "2i", 0.3068, 0.7059, 0.0277], ["F", "2i", 0.3375, 0.0457, 0.0348], ["F", "2i", 0.3617, 0.0925, 0.4596], ["F", "2i", 0.405, 0.3306, 0.5222], ["F", "2i", 0.4259, 0.9627, 0.806], ["F", "2i", 0.4098, 0.7003, 0.7382], ["F", "2i", 0.4452, 0.2394, 0.8161]], "relaxed_in": "r²SCAN+U+rVV10 (U = 1 eV on Cr)", "starting_structure": "a measured one from the Crystallography Open Database"}, "values": {"electron_mass_mₑ": "over 50", "electron_masses_by_direction_mₑ": {"along a": 48, "at 19° from [011]": "over 50", "at 18° from the normal to the ac plane": "over 50"}, "electron_mass_within_layers_mₑ": "over 50", "electron_density_of_states_mass_mₑ": 12, "effective_density_of_conduction_states_at_300_K_per_cm3": 1e+21, "conduction_bottom_at": "zone-boundary point k = (0, 0, 0.5)", "distance_to_the_next_conduction_band_of_its_spin_eV": 0.02, "distance_to_the_conduction_bottom_of_the_other_spin_eV": 0.77, "hole_mass_mₑ": "over 50", "hole_masses_by_direction_mₑ": {"at 14° from a": 34, "at 16° from b": "over 50", "normal to the ab plane": "over 50"}, "hole_mass_within_layers_mₑ": "over 50", "hole_density_of_states_mass_mₑ": 19, "effective_density_of_valence_states_at_300_K_per_cm3": 2.1e+21, "valence_top_at": "zone-boundary point k = (0.5, 0.5, 0)", "distance_to_the_next_valence_band_of_its_spin_eV": 0.0, "distance_to_the_valence_top_of_the_other_spin_eV": 0.01}, "ground_state": {"method": "r²SCAN+U+rVV10", "program": "dft", "energy_above_hull_meV_per_atom": 3, "magnetic_order": "ferrimagnetic", "kind_of_order_is_decided_in_this_method": false}, "notes_on_the_results": {"notes": ["Electrons, whose edge lies at the zone-boundary point k = (0, 0, 0.5): 47.9 mₑ along a, 2900 at 19° from [011] and 4100 at 18° from the normal to the ac plane, with a harmonic mean of 140. Within the layers the mass runs from 1200 mₑ along c to 3900 normal to the ac plane, with a harmonic mean of 1800. Their density-of-states mass, that of one band with both spins which would hold as many carriers as all their valleys do, is 11.6 mₑ. At the edge's own wavevector, the next band of its spin lies 0.05 eV higher. Among the states within 0.1 eV of the edge, that vertical distance falls to about 0.02 eV. The other spin's edge lies about 0.77 eV higher.", "Holes, whose edge lies at the zone-boundary point k = (0.5, 0.5, 0): 33.5 mₑ at 14° from a, 200 at 16° from b and 3100 normal to the ab plane, with a harmonic mean of 85. Within the layers the mass runs from 140 mₑ at 9° from b to 1300 at 13° from the normal to the ab plane, with a harmonic mean of 250. Their density-of-states mass, that of one band with both spins which would hold as many carriers as all their valleys do, is 19.3 mₑ. At the edge's own wavevector, the next band of its spin lies 0.01 eV lower. Among the states within 0.1 eV of the edge, that vertical distance falls to zero. The other spin's edge lies about 0.01 eV lower.", "HSE06 puts the valence top at zone-boundary point k = (0, 0, 0.5), so the holes' masses may differ from these.", "The gap of these bands, 0.87 eV, is well under HSE06's, 2.65, but HSE06 can overstate the gaps of such compounds, so either may be the nearer.", "The remaining notes are on the crystal's structure and ground state.", "The magnetic order is undecided, since the lowest states are too close to rank with confidence."], "on_the_method": {"known_error": "We have no test on magnets or on bands as narrow as its electrons' and holes', whose masses depend strongly on the functional and the U, and whose real carriers often hop as small polarons."}}, "run_times": {"this_property": ["r²SCAN+U+rVV10 single point with band energies, 6 runs (52 atoms, 48 k-points, spin-polarised): from 92 s (bands at 38 k-points) to 5.1 min (bands at 160 k-points) on 16 vCPUs (AMD EPYC), summing to 20 min.", "BoltzTraP2, band interpolation and Boltzmann transport (52 atoms, 14 bands, 38 irreducible k-points): 3 s on 4 vCPUs (AMD EPYC).", "Together these used 5.3 vCPU-hours."]}}